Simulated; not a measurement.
{"formula": "KBeP", "space_group": "Pnma", "property": "band gap", "method": {"name": "HSE06, without phonons or spin–orbit coupling, but for the values that name the coupling", "program": "dft", "known_error": "In our tests on 150 semiconductors to which it gave 1 to 4 eV, HSE06 missed the measured gap by 0.3 eV on average, and was up to about 1 eV too narrow in ionic ones."}, "notes": ["HSE06's band edges were sought on its k-mesh, at points where the ground state's bands lie at or near their edges, and where its own levels pointed to a narrower gap. So a place that symmetry doesn't fix is usually taken from those bands, and is only rough.", "Coordinates of k are in the reciprocal axes of the conventional cell."], "structure": {"cell": {"a": 6.022, "b": 3.714, "c": 12.156}, "sites": [["K", "4c", 0.0941, 0.25, 0.161], ["Be", "4c", 0.066, 0.25, 0.4651], ["P", "4c", 0.3557, 0.25, 0.892]], "relaxed_in": "r²SCAN", "starting_structure": "a calculated one from the Open Quantum Materials Database"}, "values": {"band_gap_eV": 2.79, "gap_type": "indirect", "valence_top_at": "Γ", "conduction_bottom_at": "near k = (0, 0.48, 0.01)", "least_direct_gap_eV": 2.88, "least_direct_gap_at": "Γ", "band_gap_with_spin_orbit_eV": 2.79}, "ground_state": {"method": "r²SCAN", "program": "dft", "energy_above_hull_meV_per_atom": 0, "band_gap_eV": 2.38, "magnetic_order": "none"}, "notes_on_the_results": {"notes": ["Spin–orbit coupling doesn't change the gap in r²SCAN on this structure, and so is taken not to change HSE06's."]}, "run_times": {"this_property": ["HSE06 single point with band energies (12 atoms, 32 k-points, bands at 11 k-points): 13 s on 16 vCPUs (AMD EPYC).", "r²SCAN+SOC single point with band energies (12 atoms, 32 k-points, with a search for the band edges over many further k-points): 10 s on 16 vCPUs (AMD EPYC).", "Together these used 6.1 vCPU-minutes.", "Of these, the runs added for a study of the band edges with spin–orbit coupling (methods run: r²SCAN+SOC) used 2.7 vCPU-minutes.", "A calculation may also rest on runs that weren't added for it."]}}